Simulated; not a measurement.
{"formula": "SrTiO3", "space_group": "P4mm", "property": "vacancy", "of": {"defect": "O vacancy", "site": ["O", "1b", 0.5, 0.5, 0.0161], "charge": 0}, "method": {"name": "r²SCAN supercell, relaxed in a fixed cell", "program": "dft", "known_error": "In 25 pure metals the vacancy's energy was 0.3 eV from the measured one on average and up to 1.1 eV off, and O's in twelve oxides 0.8 eV and up to 1.9; no alloy or metallic compound was checked, and of magnetic compounds only two oxides, whose O vacancies were 0.3 and 0.9 eV too high."}, "notes": ["It is in a supercell of 80 atoms that repeats every 11.0 Å.", "In the compound the chemical potential of O is at most its element's, and wherever it is lower, the vacancy costs less by as much.", "This functional tends to spread electrons that may really be localised, with a distortion and a deep level, and no starting structure was made to localise one.", "Only the neutral defect was calculated, though in a crystal with a gap a charged one may cost less.", "An element's sites are numbered in the order in which the structure lists them.", "The remaining notes are on the crystal's structure and ground state.", "The gap in r²SCAN is typically 20 to 30% too narrow, by our tests."], "caution": "Some of these results are doubtful; see the notes after them.", "structure": {"cell": {"a": 3.904, "c": 3.922}, "sites": [["Sr", "1a", 0, 0, 0], ["Ti", "1b", 0.5, 0.5, 0.4965], ["O", "1b", 0.5, 0.5, 0.0161], ["O", "2c", 0.5, 0, 0.516]], "relaxed_in": "r²SCAN", "starting_structure": "a calculated one from the Open Quantum Materials Database"}, "values": {"formation_energy_with_its_atom_put_in_its_element_eV": 5.03, "the_same_with_no_atom_moved_eV": 6.51, "element_as": "O₂ molecules", "change_of_net_moment_muB": 0.0}, "ground_state": {"method": "r²SCAN", "program": "dft", "energy_above_hull_meV_per_atom": 0, "magnetic_order": "none"}, "notes_on_the_results": {"notes": ["Of the sites that DFT relaxed, the cheapest is O1.", "Relaxing moves the nearest atoms: 2 Ti by 0.11 to 0.22 Å outwards.", "The crystal's gap in r²SCAN is 2.28 eV, and the vacancy leaves 2.0 electrons in the conduction band or near it. Electrons or holes crowd the band of so small a cell, and an estimate of that, 0.34 eV, has been taken off the energy. Even so, the vacancy's energy can lie 0.5 eV from a lone one's.", "The vacancy is set against the supercell relaxed without it, which lies 0.03 eV above the undistorted crystal. A learned potential (PET-OMat) gave DFT its first guesses. It finds the crystal itself ready to distort, which may be its own error, so it didn't look for other minima, and one may be lower. Also relaxed: O2, 0.02 eV higher (its largest move is O's 0.19 Å and its highest filled level lies about 2.5 eV above the valence band)."]}, "run_times": {"this_property": ["The learned potential PET-OMat, relaxations of a supercell with a vacancy (79 atoms, 2 defect positions): 92 s on 16 vCPUs (AMD EPYC).", "r²SCAN relaxation in a fixed cell, 3 runs (2×2×2 k-mesh): from 30 s to 42 s (both of those: 79 atoms, 6 steps) on 16 vCPUs (AMD EPYC), summing to 1.8 min.", "r²SCAN single point, 7 runs: from 19 s (79 atoms, 16 k-points) to 42 s (79 atoms, 2×2×2 k-mesh, spin-polarised) on 16 vCPUs (AMD EPYC), summing to 3.4 min.", "r²SCAN single point, 4 runs: from 5 s (5 atoms, 128 k-points) to 50 s (79 atoms, 2×2×2 k-mesh) on 4 vCPUs (AMD EPYC), summing to 1.7 min.", "Together these used 1.9 vCPU-hours.", "Its runs, timed or not, include those on the perfect crystal, but not any shared ones behind its element's energy."]}}